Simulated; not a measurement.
{"formula": "MgCd2Te3", "space_group": "Cc", "property": "point defect", "of": {"defect": "Mg on Cd's site", "site": ["Cd", "4a", 0.0013, 0.4166, 0.0012]}, "method": {"name": "r²SCAN+rVV10 supercell at one k-point, searched from several starting structures in PBEsol, corrected for its size, and set against HSE06's band edges", "program": "VASP 6.6.1, with our DFT code for the band edges and the permittivity, and pydefect 0.10.1 for the correction", "known_error": "This sort of defect wasn't checked systematically, but donors' levels deeper than 0.1 eV were 0.4 eV from measured ones on average, and anion vacancies' 0.6 eV; formation energies were 0.5 eV off for Schottky and Frenkel pairs, nearly all in halides, and a like calculation of neutral oxygen vacancies was 0.8 eV off."}, "notes": ["Charges from +2 to −2 were calculated, in a supercell of 48 atoms whose images lie 12.1 Å apart. There, at one mean-value k-point, away from Γ, VASP relaxed 17 defect structures with PBEsol, and then, with r²SCAN+rVV10, the best at each charge that the defect held. A relaxation stops, often at its first step in the second functional, once it is predicted to gain under 4 meV more in the first or 8 meV in the second, and that gain is counted. One that runs out of steps may have up to 50 meV left. The size correction (after Kumagai and Oba) uses a static permittivity of 9.1 to 9.2 by axis. Of two sites it is on the one that is lowest at a charge of 0, by 0.00 eV in PBEsol. Its other charges were started only there, and on another site its levels may differ.", "An electron that might trap itself beside it wasn't sought. Only the nearest neighbours are listed, so longer bonds may be left out.", "The remaining notes are on the crystal's structure and ground state.", "The gap in r²SCAN+rVV10 is typically 20 to 30% too narrow, by our tests.", "With spin–orbit coupling a gap in r²SCAN+rVV10 is usually too narrow, so it needn't be nearer the real one than the gap without."], "caution": "Some of these results are doubtful; see the notes after them.", "values": {"host_band_gap_eV": 2.15, "stable_charges": [0], "transition_levels": [], "formation_energy_with_fermi_level_at_valence_band_top_eV": {"0": 0.01}, "formation_energy_with_fermi_level_in_mid_gap_eV": 0.01, "growth_for_these_energies": {"favours_the_defect": "most", "chemical_potentials_from_elements_at_0_K_eV": {"Mg": -1.02, "Cd": 0.0}, "in_equilibrium_with": ["solid CdTe from the Materials Project", "solid MgTe from the Materials Project"]}}, "structure": {"cell": {"a": 7.946, "b": 13.766, "c": 7.953, "beta": 109.47}, "sites": [["Mg", "4a", 0, 0.0829, 0], ["Cd", "4a", 0.0007, 0.2493, 0.5018], ["Cd", "4a", 0.0013, 0.4166, 0.0012], ["Te", "4a", 0.3715, 0.0836, 0.1244], ["Te", "4a", 0.3776, 0.2522, 0.6251], ["Te", "4a", 0.3784, 0.4189, 0.1291]], "relaxed_in": "r²SCAN+rVV10", "starting_structure": "a calculated one from the Alexandria database"}, "ground_state": {"method": "r²SCAN+rVV10", "program": "our DFT code", "energy_above_hull_meV_per_atom": 2, "magnetic_order": "none"}, "notes_on_the_results": {"notes": ["Aligned by the mean electrostatic potential, HSE06's valence-band top lies 0.24 eV below r²SCAN+rVV10's, and its conduction-band bottom 0.13 eV above r²SCAN+rVV10's, whose gap is 1.78 eV with the supercell's settings. These values leave out spin–orbit coupling, which narrows the ground state's gap by 0.26 eV. Unless it is said below, a deep level stays put while those edges move, so its depth changes by that edge's shift.", "The defect is neutral at every Fermi level, with no level in the gap.", "At a charge of 0, it has 4 Te at 2.80 Å, where Cd had 4 Te at 2.83 Å.", "These energies put the crystal 2 meV per atom above its competing phases of other formulas, which is within the functional's error, so it is taken as level with them, which narrows the chemical potentials' range or fixes them.", "With the Fermi level at the valence-band top, the formation energy is 1.05 eV at a charge of +2. By these runs that charge is never stable, and in a larger cell the defect may not keep it."]}, "run_times": {"this_property": ["Our DFT code, r²SCAN single point, 2 runs (12 atoms): 16 s (3×3×3 k-mesh) and 43 s (96 k-points) on 4 vCPUs (Intel Xeon 6975P-C).", "Our DFT code, r²SCAN single point with band energies, 3 runs (12 atoms): from 18 s (3×3×3 k-mesh, bands at 5 k-points) to 40 s (3×3×3 k-mesh, bands at 80 k-points) on 4 vCPUs, summing to 88 s.", "Our DFT code, HSE06 single point (12 atoms, 3×3×3 k-mesh): 2.4 min on 16 vCPUs (AMD EPYC).", "Our DFT code, r²SCAN DFPT Γ-point phonons, permittivity and Born charges with their ground state (12 atoms, 36 k-points, 180-point k-mesh for the density and further k-points of its own for the field's response): 11 s on one H100 GPU.", "pydefect, finite-size charge corrections, 13 runs: 2 to 4 s each on 4 vCPUs (AMD EPYC), summing to 38 s.", "Its runs, timed or not, include those on the perfect crystal, and any on an element, but not those behind its hull of competing phases."]}}